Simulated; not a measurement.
{"formula": "InSb2Se3", "space_group": "P-3m1", "property": "plasma frequency and Fermi velocity", "method": {"name": "r²SCAN+rVV10", "program": "The DFT code and BoltzTraP2 26.3.1", "known_error": "In our tests on 28 metals, its plasma frequencies missed the measured ones by 13% in the median and were mostly too high, most of all in the magnets Fe and FeSn, at 1.7 and 2.6 times the measured."}, "notes": ["The remaining notes are on the crystal's structure and ground state.", "The ground state's two gaps alone don't show whether spin–orbit coupling has inverted the bands."], "caution": "Some of these results are doubtful; see the notes after them.", "structure": {"cell": {"a": 4.046, "c": 23.286}, "sites": [["In", "2c", 0, 0, 0.1202], ["Sb", "2d", "1/3", "2/3", 0.2771], ["Sb", "2d", "1/3", "2/3", 0.5349], ["Se", "2c", 0, 0, 0.3428], ["Se", "2d", "1/3", "2/3", 0.0649], ["Se", "2d", "1/3", "2/3", 0.8024]], "relaxed_in": "r²SCAN+rVV10", "starting_structure": "a calculated one, made by putting other elements into a structure from the Materials Project or the Crystallography Open Database and relaxing it with the learned potential PET-OMat"}, "values": {"plasma_frequency_eV": null, "rms_fermi_velocity_1e5_m_per_s": null, "resistivity_times_mean_free_path_1e-16_ohm_m2": null}, "ground_state": {"method": "r²SCAN+rVV10", "program": "dft", "energy_above_hull_meV_per_atom": 26, "magnetic_order": "none"}, "notes_on_the_results": {"notes": ["BoltzTraP2 interpolated the bands from 3835 irreducible k-points. The sums over the Fermi surface are at 300 K, without spin–orbit coupling. The plasma frequency is Drude's, unscreened. All electrons are taken to have one mean free path λ, which isn't calculated. Correlations that make electrons heavier are left out. The figures below failed a check, so they are only a guide, and aren't given as values.", "The plasma frequency is 0.28 eV in the ab plane and 0.36 along c, with a root mean square of 0.31. The root-mean-square velocity is 3.26 × 10⁵ m/s. On their own k-mesh, these sums have 0.010 states per eV and atom at the Fermi level.", "The resistivity times λ is 2300 × 10⁻¹⁶ Ω m² in the ab plane and 1300 along c, with a harmonic mean of 1800. A product of over 999 isn't given as a value, since it is only rough, and the k-mesh's noise can make it far too low.", "With under 0.02 states per eV and atom at the Fermi level the sums are unsure, since the k-meshes may miss or misjudge such small pockets of carriers. The valence and conduction bands overlap by next to nothing, if at all, so the number of carriers depends strongly on the temperature.", "The remaining notes are on the crystal's structure and ground state.", "The ground state's bands, in r²SCAN+rVV10, touch or overlap only slightly, and that functional can close a real gap."]}, "run_times": {"this_property": ["r²SCAN+rVV10 single point with band energies, 13 runs (12 atoms, 144 k-points): from 11 s (bands at 38 k-points) to 2.1 min (bands at 1,370 k-points) on 16 vCPUs (AMD EPYC), summing to 10 min.", "BoltzTraP2, band interpolation and Boltzmann transport, 5 runs (12 atoms, 3 bands): from 2 s (38 irreducible k-points) to 11 s (1,370 irreducible k-points) on 4 vCPUs (AMD EPYC), summing to 20 s.", "BoltzTraP2, band interpolation and Boltzmann transport (12 atoms, 3 bands, 3,835 irreducible k-points): 51 s on 32 vCPUs (AMD EPYC).", "Together these used 3.2 vCPU-hours."]}}